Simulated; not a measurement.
{"formula": "Na3SiO3(OH)·H2O", "space_group": "P2_1/c", "property": "infrared spectrum", "method": {"name": "r²SCAN, from the harmonic vibrations at Γ and the Born charges", "program": "dft", "known_error": "In our tests of r²SCAN on 200 measured infrared and Raman lines of 41 crystals, half of the frequencies were within 1.6% and nine in ten within 7%, soft ones worst, but no intensity was compared with a measurement."}, "notes": ["By symmetry, the optical modes are 36Ag + 36Bg, seen in Raman spectra alone; and 35Au + 34Bu, seen in infrared spectra alone.", "Only a few kinds of bond are examined in naming a mode's motion, so it may also stretch others.", "The lines are at their harmonic, transverse frequencies. Stability away from Γ wasn't calculated. Intensities are areas, averaged over directions and for a mole of the formula as it's written. A relative one has the largest as 100, and is null where symmetry forbids the line. Brackets give the direction of the field that is absorbed. Only the main shares of the kinetic energy are given.", "The remaining notes are on the crystal's structure and ground state.", "The gap in r²SCAN is typically 20 to 30% too narrow, by our tests."], "caution": "Some of these results are doubtful; see the notes after them.", "values": {"infrared_active_lines": 69, "strongest_line_cm-1": 3151, "its_intensity_km_per_mol": 2164, "total_intensity_km_per_mol": 10957, "highest_polar_longitudinal_frequency_cm-1": 3219, "lines": [{"frequency_cm-1": 80, "symmetry": "Bg", "relative_intensity": null, "raman_active": true, "kinetic_energy": "Na 50%, O 38%"}, {"frequency_cm-1": 85, "symmetry": "Ag", "relative_intensity": null, "raman_active": true, "kinetic_energy": "O 44%, Na 40%"}, {"frequency_cm-1": 86, "symmetry": "Au (∥ b)", "relative_intensity": 0, "raman_active": false, "kinetic_energy": "Na 63%, O 35%"}, {"frequency_cm-1": 104, "symmetry": "Bu (⊥ b)", "relative_intensity": 0, "raman_active": false, "kinetic_energy": "Na 57%, O 34%"}, {"frequency_cm-1": 105, "symmetry": "Bg", "relative_intensity": null, "raman_active": true, "kinetic_energy": "O 51%, Na 45%"}, {"frequency_cm-1": 107, "symmetry": "Au (∥ b)", "relative_intensity": 0, "raman_active": false, "kinetic_energy": "Na 50%, O 41%"}, {"frequency_cm-1": 115, "symmetry": "Ag", "relative_intensity": null, "raman_active": true, "kinetic_energy": "Na 52%, O 42%"}, {"frequency_cm-1": 119, "symmetry": "Bu (⊥ b)", "relative_intensity": 0, "raman_active": false, "kinetic_energy": "O 48%, Na 47%"}, {"frequency_cm-1": 122, "symmetry": "Ag", "relative_intensity": null, "raman_active": true, "kinetic_energy": "O 56%, Na 26%, Si 17%"}, {"frequency_cm-1": 128, "symmetry": "Au (∥ b)", "relative_intensity": 0, "raman_active": false, "kinetic_energy": "O 45%, Na 42%"}, {"frequency_cm-1": 128, "symmetry": "Bg", "relative_intensity": null, "raman_active": true, "kinetic_energy": "Na 56%, O 40%"}, {"frequency_cm-1": 141, "symmetry": "Ag", "relative_intensity": null, "raman_active": true, "kinetic_energy": "Na 52%, O 45%"}, {"frequency_cm-1": 141, "symmetry": "Bg", "relative_intensity": null, "raman_active": true, "kinetic_energy": "Na 48%, O 40%"}, {"frequency_cm-1": 145, "symmetry": "Au (∥ b)", "relative_intensity": 0, "raman_active": false, "kinetic_energy": "Na 53%, O 39%"}, {"frequency_cm-1": 147, "symmetry": "Bg", "relative_intensity": null, "raman_active": true, "kinetic_energy": "Na 45%, O 45%"}, {"frequency_cm-1": 147, "symmetry": "Ag", "relative_intensity": null, "raman_active": true, "kinetic_energy": "Na 56%, O 38%"}, {"frequency_cm-1": 148, "symmetry": "Bu (⊥ b)", "relative_intensity": 0, "raman_active": false, "kinetic_energy": "Na 73%, O 23%"}, {"frequency_cm-1": 153, "symmetry": "Ag", "relative_intensity": null, "raman_active": true, "kinetic_energy": "Na 60%, O 33%"}, {"frequency_cm-1": 156, "symmetry": "Bg", "relative_intensity": null, "raman_active": true, "kinetic_energy": "O 58%, Na 23%, Si 17%"}, {"frequency_cm-1": 165, "symmetry": "Bg", "relative_intensity": null, "raman_active": true, "kinetic_energy": "Na 47%, O 43%"}, {"frequency_cm-1": 166, "symmetry": "Bu (⊥ b)", "relative_intensity": 0, "raman_active": false, "kinetic_energy": "Na 58%, O 39%"}, {"frequency_cm-1": 171, "symmetry": "Au (∥ b)", "relative_intensity": 0, "raman_active": false, "kinetic_energy": "O 68%, Na 25%"}, {"frequency_cm-1": 173, "symmetry": "Bu (⊥ b)", "relative_intensity": 0, "raman_active": false, "kinetic_energy": "Na 58%, O 41%"}, {"frequency_cm-1": 176, "symmetry": "Au (∥ b)", "relative_intensity": 0, "raman_active": false, "kinetic_energy": "Na 56%, O 41%"}, {"frequency_cm-1": 179, "symmetry": "Bu (⊥ b)", "relative_intensity": 0, "raman_active": false, "kinetic_energy": "O 57%, Na 39%"}, {"frequency_cm-1": 180, "symmetry": "Ag", "relative_intensity": null, "raman_active": true, "kinetic_energy": "Na 61%, O 35%"}, {"frequency_cm-1": 185, "symmetry": "Au (∥ b)", "relative_intensity": 0, "raman_active": false, "kinetic_energy": "Na 65%, O 29%"}, {"frequency_cm-1": 191, "symmetry": "Ag", "relative_intensity": null, "raman_active": true, "kinetic_energy": "Na 54%, O 38%"}, {"frequency_cm-1": 192, "symmetry": "Bg", "relative_intensity": null, "raman_active": true, "kinetic_energy": "Na 75%, O 22%"}, {"frequency_cm-1": 193, "symmetry": "Au (∥ b)", "relative_intensity": 0, "raman_active": false, "kinetic_energy": "Na 52%, O 43%"}, {"frequency_cm-1": 193, "symmetry": "Ag", "relative_intensity": null, "raman_active": true, "kinetic_energy": "Na 55%, O 37%"}, {"frequency_cm-1": 195, "symmetry": "Bg", "relative_intensity": null, "raman_active": true, "kinetic_energy": "Na 57%, O 39%"}, {"frequency_cm-1": 195, "symmetry": "Bu (⊥ b)", "relative_intensity": 0, "raman_active": false, "kinetic_energy": "Na 66%, O 28%"}, {"frequency_cm-1": 200, "symmetry": "Bu (⊥ b)", "relative_intensity": 1, "raman_active": false, "kinetic_energy": "O 52%, Na 43%"}, {"frequency_cm-1": 205, "symmetry": "Ag", "relative_intensity": null, "raman_active": true, "kinetic_energy": "O 50%, Na 43%"}, {"frequency_cm-1": 206, "symmetry": "Au (∥ b)", "relative_intensity": 0, "raman_active": false, "kinetic_energy": "Na 53%, O 43%"}, {"frequency_cm-1": 207, "symmetry": "Bu (⊥ b)", "relative_intensity": 1, "raman_active": false, "kinetic_energy": "Na 55%, O 44%"}, {"frequency_cm-1": 209, "symmetry": "Au (∥ b)", "relative_intensity": 2, "raman_active": false, "kinetic_energy": "O 46%, Na 46%"}, {"frequency_cm-1": 210, "symmetry": "Bg", "relative_intensity": null, "raman_active": true, "kinetic_energy": "Na 59%, O 38%"}, {"frequency_cm-1": 217, "symmetry": "Ag", "relative_intensity": null, "raman_active": true, "kinetic_energy": "O 61%, Na 32%"}, {"frequency_cm-1": 219, "symmetry": "Bg", "relative_intensity": null, "raman_active": true, "kinetic_energy": "O 50%, Na 35%"}, {"frequency_cm-1": 220, "symmetry": "Ag", "relative_intensity": null, "raman_active": true, "kinetic_energy": "Na 52%, O 45%"}, {"frequency_cm-1": 221, "symmetry": "Au (∥ b)", "relative_intensity": 0, "raman_active": false, "kinetic_energy": "Na 54%, O 36%"}, {"frequency_cm-1": 222, "symmetry": "Bu (⊥ b)", "relative_intensity": 2, "raman_active": false, "kinetic_energy": "Na 61%, O 30%"}, {"frequency_cm-1": 223, "symmetry": "Au (∥ b)", "relative_intensity": 2, "raman_active": false, "kinetic_energy": "Na 52%, O 38%"}, {"frequency_cm-1": 231, "symmetry": "Bg", "relative_intensity": null, "raman_active": true, "kinetic_energy": "Na 79%, O 20%"}, {"frequency_cm-1": 231, "symmetry": "Ag", "relative_intensity": null, "raman_active": true, "kinetic_energy": "Na 63%, O 32%"}, {"frequency_cm-1": 236, "symmetry": "Au (∥ b)", "relative_intensity": 0, "raman_active": false, "kinetic_energy": "Na 52%, O 46%"}, {"frequency_cm-1": 241, "symmetry": "Bg", "relative_intensity": null, "raman_active": true, "kinetic_energy": "O 61%, Na 29%"}, {"frequency_cm-1": 242, "symmetry": "Bu (⊥ b)", "relative_intensity": 1, "raman_active": false, "kinetic_energy": "Na 51%, O 43%"}, {"frequency_cm-1": 247, "symmetry": "Au (∥ b)", "relative_intensity": 0, "raman_active": false, "kinetic_energy": "O 57%, Na 30%"}, {"frequency_cm-1": 248, "symmetry": "Ag", "relative_intensity": null, "raman_active": true, "kinetic_energy": "Na 47%, O 46%"}, {"frequency_cm-1": 250, "symmetry": "Bu (⊥ b)", "relative_intensity": 8, "raman_active": false, "kinetic_energy": "O 65%, Na 27%"}, {"frequency_cm-1": 252, "symmetry": "Ag", "relative_intensity": null, "raman_active": true, "kinetic_energy": "O 60%, Na 22%, Si 16%"}, {"frequency_cm-1": 257, "symmetry": "Bg", "relative_intensity": null, "raman_active": true, "kinetic_energy": "Na 49%, O 47%"}, {"frequency_cm-1": 258, "symmetry": "Bu (⊥ b)", "relative_intensity": 7, "raman_active": false, "kinetic_energy": "Na 61%, O 33%"}, {"frequency_cm-1": 258, "symmetry": "Bg", "relative_intensity": null, "raman_active": true, "kinetic_energy": "Na 80%, O 18%"}, {"frequency_cm-1": 260, "symmetry": "Ag", "relative_intensity": null, "raman_active": true, "kinetic_energy": "Na 85%"}, {"frequency_cm-1": 262, "symmetry": "Au (∥ b)", "relative_intensity": 7, "raman_active": false, "kinetic_energy": "Na 54%, O 41%"}, {"frequency_cm-1": 273, "symmetry": "Bg", "relative_intensity": null, "raman_active": true, "kinetic_energy": "O 55%, Na 36%"}, {"frequency_cm-1": 278, "symmetry": "Bu (⊥ b)", "relative_intensity": 3, "raman_active": false, "kinetic_energy": "O 59%, Na 34%"}, {"frequency_cm-1": 283, "symmetry": "Bu (⊥ b)", "relative_intensity": 3, "raman_active": false, "kinetic_energy": "O 52%, Na 41%"}, {"frequency_cm-1": 283, "symmetry": "Ag", "relative_intensity": null, "raman_active": true, "kinetic_energy": "Na 62%, O 33%"}, {"frequency_cm-1": 292, "symmetry": "Ag", "relative_intensity": null, "raman_active": true, "kinetic_energy": "O 71%, Na 25%"}, {"frequency_cm-1": 294, "symmetry": "Bg", "relative_intensity": null, "raman_active": true, "kinetic_energy": "O 58%, Na 37%"}, {"frequency_cm-1": 295, "symmetry": "Au (∥ b)", "relative_intensity": 0, "raman_active": false, "kinetic_energy": "Na 63%, O 31%"}, {"frequency_cm-1": 299, "symmetry": "Bg", "relative_intensity": null, "raman_active": true, "kinetic_energy": "O 53%, Na 37%"}, {"frequency_cm-1": 300, "symmetry": "Bu (⊥ b)", "relative_intensity": 0, "raman_active": false, "kinetic_energy": "O 48%, Na 39%"}, {"frequency_cm-1": 313, "symmetry": "Au (∥ b)", "relative_intensity": 0, "raman_active": false, "kinetic_energy": "O 62%, Na 33%"}, {"frequency_cm-1": 370, "symmetry": "Au (∥ b)", "relative_intensity": 0, "raman_active": false, "kinetic_energy": "O 92%", "motion": "bends HSiO₄ groups"}, {"frequency_cm-1": 372, "symmetry": "Ag", "relative_intensity": null, "raman_active": true, "kinetic_energy": "O 93%", "motion": "bends HSiO₄ groups"}, {"frequency_cm-1": 376, "symmetry": "Bu (⊥ b)", "relative_intensity": 0, "raman_active": false, "kinetic_energy": "O 96%", "motion": "bends HSiO₄ groups"}, {"frequency_cm-1": 384, "symmetry": "Bg", "relative_intensity": null, "raman_active": true, "kinetic_energy": "O 95%", "motion": "bends HSiO₄ groups"}, {"frequency_cm-1": 390, "symmetry": "Au (∥ b)", "relative_intensity": 4, "raman_active": false, "kinetic_energy": "O 88%", "motion": "bends HSiO₄ groups"}, {"frequency_cm-1": 391, "symmetry": "Bu (⊥ b)", "relative_intensity": 0, "raman_active": false, "kinetic_energy": "O 94%", "motion": "bends HSiO₄ groups"}, {"frequency_cm-1": 391, "symmetry": "Bg", "relative_intensity": null, "raman_active": true, "kinetic_energy": "O 96%", "motion": "bends HSiO₄ groups"}, {"frequency_cm-1": 400, "symmetry": "Ag", "relative_intensity": null, "raman_active": true, "kinetic_energy": "O 94%", "motion": "bends HSiO₄ groups"}, {"frequency_cm-1": 473, "symmetry": "Bu (⊥ b)", "relative_intensity": 14, "raman_active": false, "kinetic_energy": "O 73%, Si 23%", "motion": "bends HSiO₄ groups"}, {"frequency_cm-1": 477, "symmetry": "Au (∥ b)", "relative_intensity": 2, "raman_active": false, "kinetic_energy": "O 74%, Si 23%", "motion": "bends HSiO₄ groups"}, {"frequency_cm-1": 479, "symmetry": "Bg", "relative_intensity": null, "raman_active": true, "kinetic_energy": "O 77%, Si 18%", "motion": "bends HSiO₄ groups"}, {"frequency_cm-1": 483, "symmetry": "Bg", "relative_intensity": null, "raman_active": true, "kinetic_energy": "O 77%, Si 20%", "motion": "bends HSiO₄ groups"}, {"frequency_cm-1": 485, "symmetry": "Ag", "relative_intensity": null, "raman_active": true, "kinetic_energy": "O 73%, Si 22%", "motion": "bends HSiO₄ groups"}, {"frequency_cm-1": 486, "symmetry": "Bu (⊥ b)", "relative_intensity": 4, "raman_active": false, "kinetic_energy": "O 75%, Si 23%", "motion": "bends HSiO₄ groups"}, {"frequency_cm-1": 489, "symmetry": "Ag", "relative_intensity": null, "raman_active": true, "kinetic_energy": "O 77%, Si 20%", "motion": "bends HSiO₄ groups"}, {"frequency_cm-1": 496, "symmetry": "Au (∥ b)", "relative_intensity": 1, "raman_active": false, "kinetic_energy": "O 78%, Si 17%", "motion": "bends HSiO₄ groups"}, {"frequency_cm-1": 500, "symmetry": "Ag", "relative_intensity": null, "raman_active": true, "kinetic_energy": "O 81%", "motion": "bends HSiO₄ groups"}, {"frequency_cm-1": 510, "symmetry": "Au (∥ b)", "relative_intensity": 0, "raman_active": false, "kinetic_energy": "O 81%", "motion": "bends HSiO₄ groups"}, {"frequency_cm-1": 512, "symmetry": "Bu (⊥ b)", "relative_intensity": 1, "raman_active": false, "kinetic_energy": "O 75%, Si 20%", "motion": "bends HSiO₄ groups"}, {"frequency_cm-1": 521, "symmetry": "Bg", "relative_intensity": null, "raman_active": true, "kinetic_energy": "O 77%, Si 18%", "motion": "bends HSiO₄ groups"}, {"frequency_cm-1": 752, "symmetry": "Bu (⊥ b)", "relative_intensity": 12, "raman_active": false, "kinetic_energy": "O 72%", "motion": "stretches Si–O"}, {"frequency_cm-1": 752, "symmetry": "Bg", "relative_intensity": null, "raman_active": true, "kinetic_energy": "O 73%, Si 15%", "motion": "stretches Si–O"}, {"frequency_cm-1": 771, "symmetry": "Au (∥ b)", "relative_intensity": 0, "raman_active": false, "kinetic_energy": "O 71%, Si 25%", "motion": "stretches Si–O"}, {"frequency_cm-1": 773, "symmetry": "Ag", "relative_intensity": null, "raman_active": true, "kinetic_energy": "O 71%, Si 24%", "motion": "stretches Si–O"}, {"frequency_cm-1": 831, "symmetry": "Ag", "relative_intensity": null, "raman_active": true, "kinetic_energy": "O 73%, Si 24%", "motion": "stretches Si–O"}, {"frequency_cm-1": 833, "symmetry": "Bg", "relative_intensity": null, "raman_active": true, "kinetic_energy": "H 80%, O 17%", "motion": "turns H₂O groups"}, {"frequency_cm-1": 834, "symmetry": "Au (∥ b)", "relative_intensity": 6, "raman_active": false, "kinetic_energy": "O 73%, Si 21%", "motion": "stretches Si–O"}, {"frequency_cm-1": 835, "symmetry": "Bu (⊥ b)", "relative_intensity": 9, "raman_active": false, "kinetic_energy": "H 76%, O 20%", "motion": "turns H₂O groups"}, {"frequency_cm-1": 842, "symmetry": "Au (∥ b)", "relative_intensity": 0, "raman_active": false, "kinetic_energy": "H 92%", "motion": "turns H₂O groups"}, {"frequency_cm-1": 842, "symmetry": "Ag", "relative_intensity": null, "raman_active": true, "kinetic_energy": "H 94%", "motion": "turns H₂O groups"}, {"frequency_cm-1": 867, "symmetry": "Bu (⊥ b)", "relative_intensity": 15, "raman_active": false, "kinetic_energy": "O 56%, Si 28%, H 16%", "motion": "stretches Si–O"}, {"frequency_cm-1": 882, "symmetry": "Bg", "relative_intensity": null, "raman_active": true, "kinetic_energy": "O 62%, Si 30%", "motion": "stretches Si–O symmetrically"}, {"frequency_cm-1": 894, "symmetry": "Au (∥ b)", "relative_intensity": 13, "raman_active": false, "kinetic_energy": "O 45%, Si 31%, H 24%", "motion": "stretches Si–O antisymmetrically"}, {"frequency_cm-1": 904, "symmetry": "Bu (⊥ b)", "relative_intensity": 17, "raman_active": false, "kinetic_energy": "O 46%, Si 41%", "motion": "stretches Si–O antisymmetrically"}, {"frequency_cm-1": 910, "symmetry": "Ag", "relative_intensity": null, "raman_active": true, "kinetic_energy": "O 44%, H 29%, Si 27%", "motion": "stretches Si–O antisymmetrically"}, {"frequency_cm-1": 913, "symmetry": "Bg", "relative_intensity": null, "raman_active": true, "kinetic_energy": "H 56%, O 25%, Si 19%", "motion": "turns H₂O groups"}, {"frequency_cm-1": 934, "symmetry": "Bu (⊥ b)", "relative_intensity": 9, "raman_active": false, "kinetic_energy": "H 82%, O 15%", "motion": "turns H₂O groups"}, {"frequency_cm-1": 939, "symmetry": "Ag", "relative_intensity": null, "raman_active": true, "kinetic_energy": "H 62%, O 22%, Si 15%", "motion": "turns H₂O groups"}, {"frequency_cm-1": 946, "symmetry": "Bg", "relative_intensity": null, "raman_active": true, "kinetic_energy": "O 42%, Si 32%, H 26%", "motion": "stretches Si–O antisymmetrically"}, {"frequency_cm-1": 947, "symmetry": "Au (∥ b)", "relative_intensity": 13, "raman_active": false, "kinetic_energy": "H 70%, O 17%", "motion": "turns H₂O groups"}, {"frequency_cm-1": 962, "symmetry": "Bu (⊥ b)", "relative_intensity": 8, "raman_active": false, "kinetic_energy": "O 54%, Si 43%", "motion": "stretches Si–O antisymmetrically"}, {"frequency_cm-1": 966, "symmetry": "Ag", "relative_intensity": null, "raman_active": true, "kinetic_energy": "O 43%, Si 34%, H 23%", "motion": "stretches Si–O antisymmetrically"}, {"frequency_cm-1": 980, "symmetry": "Au (∥ b)", "relative_intensity": 4, "raman_active": false, "kinetic_energy": "O 43%, Si 33%, H 24%", "motion": "stretches Si–O antisymmetrically"}, {"frequency_cm-1": 993, "symmetry": "Bg", "relative_intensity": null, "raman_active": true, "kinetic_energy": "O 38%, H 33%, Si 29%", "motion": "stretches Si–O antisymmetrically"}, {"frequency_cm-1": 1013, "symmetry": "Bg", "relative_intensity": null, "raman_active": true, "kinetic_energy": "H 91%", "motion": "turns H₂O groups"}, {"frequency_cm-1": 1017, "symmetry": "Bu (⊥ b)", "relative_intensity": 0, "raman_active": false, "kinetic_energy": "H 96%", "motion": "turns H₂O groups"}, {"frequency_cm-1": 1022, "symmetry": "Au (∥ b)", "relative_intensity": 2, "raman_active": false, "kinetic_energy": "H 77%", "motion": "turns H₂O groups"}, {"frequency_cm-1": 1027, "symmetry": "Ag", "relative_intensity": null, "raman_active": true, "kinetic_energy": "H 79%", "motion": "turns H₂O groups"}, {"frequency_cm-1": 1091, "symmetry": "Au (∥ b)", "relative_intensity": 2, "raman_active": false, "kinetic_energy": "H 92%", "motion": "bends HSiO₄ groups"}, {"frequency_cm-1": 1094, "symmetry": "Ag", "relative_intensity": null, "raman_active": true, "kinetic_energy": "H 92%", "motion": "bends HSiO₄ groups"}, {"frequency_cm-1": 1102, "symmetry": "Bu (⊥ b)", "relative_intensity": 5, "raman_active": false, "kinetic_energy": "H 91%", "motion": "bends HSiO₄ groups"}, {"frequency_cm-1": 1115, "symmetry": "Bg", "relative_intensity": null, "raman_active": true, "kinetic_energy": "H 83%", "motion": "bends HSiO₄ groups"}, {"frequency_cm-1": 1283, "symmetry": "Ag", "relative_intensity": null, "raman_active": true, "kinetic_energy": "H 95%", "motion": "bends HSiO₄ groups"}, {"frequency_cm-1": 1284, "symmetry": "Au (∥ b)", "relative_intensity": 0, "raman_active": false, "kinetic_energy": "H 95%", "motion": "bends HSiO₄ groups"}, {"frequency_cm-1": 1288, "symmetry": "Bg", "relative_intensity": null, "raman_active": true, "kinetic_energy": "H 94%", "motion": "bends HSiO₄ groups"}, {"frequency_cm-1": 1289, "symmetry": "Bu (⊥ b)", "relative_intensity": 6, "raman_active": false, "kinetic_energy": "H 95%", "motion": "bends HSiO₄ groups"}, {"frequency_cm-1": 1632, "symmetry": "Bg", "relative_intensity": null, "raman_active": true, "kinetic_energy": "H 95%", "motion": "bends H₂O groups"}, {"frequency_cm-1": 1633, "symmetry": "Bu (⊥ b)", "relative_intensity": 1, "raman_active": false, "kinetic_energy": "H 95%", "motion": "bends H₂O groups"}, {"frequency_cm-1": 1650, "symmetry": "Ag", "relative_intensity": null, "raman_active": true, "kinetic_energy": "H 95%", "motion": "bends H₂O groups"}, {"frequency_cm-1": 1653, "symmetry": "Au (∥ b)", "relative_intensity": 1, "raman_active": false, "kinetic_energy": "H 95%", "motion": "bends H₂O groups"}, {"frequency_cm-1": 2723, "symmetry": "Ag", "relative_intensity": null, "raman_active": true, "kinetic_energy": "H 93%", "motion": "stretches O–H"}, {"frequency_cm-1": 2724, "symmetry": "Au (∥ b)", "relative_intensity": 68, "raman_active": false, "kinetic_energy": "H 92%", "motion": "stretches O–H"}, {"frequency_cm-1": 2759, "symmetry": "Bu (⊥ b)", "relative_intensity": 79, "raman_active": false, "kinetic_energy": "H 93%", "motion": "stretches O–H"}, {"frequency_cm-1": 2766, "symmetry": "Bg", "relative_intensity": null, "raman_active": true, "kinetic_energy": "H 93%", "motion": "stretches O–H"}, {"frequency_cm-1": 3075, "symmetry": "Au (∥ b)", "relative_intensity": 45, "raman_active": false, "kinetic_energy": "H 93%", "motion": "stretches O–H"}, {"frequency_cm-1": 3076, "symmetry": "Ag", "relative_intensity": null, "raman_active": true, "kinetic_energy": "H 93%", "motion": "stretches O–H"}, {"frequency_cm-1": 3080, "symmetry": "Bg", "relative_intensity": null, "raman_active": true, "kinetic_energy": "H 94%", "motion": "stretches O–H"}, {"frequency_cm-1": 3081, "symmetry": "Bu (⊥ b)", "relative_intensity": 19, "raman_active": false, "kinetic_energy": "H 94%", "motion": "stretches O–H"}, {"frequency_cm-1": 3145, "symmetry": "Ag", "relative_intensity": null, "raman_active": true, "kinetic_energy": "H 94%", "motion": "stretches O–H"}, {"frequency_cm-1": 3151, "symmetry": "Bu (⊥ b)", "relative_intensity": 100, "raman_active": false, "kinetic_energy": "H 92%", "motion": "stretches O–H"}, {"frequency_cm-1": 3152, "symmetry": "Au (∥ b)", "relative_intensity": 2, "raman_active": false, "kinetic_energy": "H 94%", "motion": "stretches O–H"}, {"frequency_cm-1": 3156, "symmetry": "Bg", "relative_intensity": null, "raman_active": true, "kinetic_energy": "H 92%", "motion": "stretches O–H"}]}, "structure": {"cell": {"a": 7.826, "b": 5.939, "c": 11.108, "beta": 105.38}, "sites": [["Na", "4e", 0.0204, 0.2437, 0.0607], ["Na", "4e", 0.2459, 0.0127, 0.8331], ["Na", "4e", 0.3999, 0.1923, 0.5671], ["H", "4e", 0.0136, 0.6165, 0.1726], ["H", "4e", 0.158, 0.026, 0.285], ["H", "4e", 0.4257, 0.0944, 0.3314], ["Si", "4e", 0.3095, 0.7092, 0.636], ["O", "4e", 0.0704, 0.1511, 0.2768], ["O", "4e", 0.1892, 0.5627, 0.1084], ["O", "4e", 0.2309, 0.5126, 0.537], ["O", "4e", 0.3355, 0.6384, 0.7817], ["O", "4e", 0.4873, 0.2275, 0.3819]], "relaxed_in": "r²SCAN", "starting_structure": "a measured one from the Crystallography Open Database"}, "ground_state": {"method": "r²SCAN", "program": "dft", "energy_above_hull_meV_per_atom": 1, "magnetic_order": "none"}, "notes_on_the_results": {"notes": ["The Born charges, as means over directions and each element's atoms, are 1.03 for Na, 0.69 for H, 2.65 for Si and −1.57 for O. A line's dipole needn't follow from the mean Born charges, since their principal values run from 0.22 to 1.77 for H and from −2.32 to −0.90 for O.", "A proton lies in a short hydrogen bond, which harmonic vibrations describe poorly."]}, "run_times": {"this_property": ["r²SCAN DFPT Γ-point phonons, permittivity and Born charges with their ground state (48 atoms, 24 k-points, further k-points of its own for the field's response): 2.5 min on 16 vCPUs (Intel Xeon)."]}}